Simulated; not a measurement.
{"formula": "Ca2CoRhN2", "space_group": "Pmmm", "property": "altermagnetism and spin splitting", "method": {"name": "r²SCAN", "program": "dft", "known_error": "Its classing of a given order agreed with a second analysis for all 137 antiferromagnets in our tests, so it is as sure as the calculated order and structure."}, "notes": ["The remaining notes are on the crystal's structure and ground state.", "r²SCAN can give a metal moments that are too large, or that the real one lacks, and can choose the wrong order."], "caution": "The crystal's structure or ground state is in some doubt; see the notes after the results.", "structure": {"cell": {"a": 3.557, "b": 3.74, "c": 7.014}, "sites": [["Ca", "2q", 0, 0, 0.2493], ["Co", "1f", 0.5, 0.5, 0], ["Rh", "1h", 0.5, 0.5, 0.5], ["N", "1d", 0.5, 0, 0.5], ["N", "1e", 0, 0.5, 0]], "relaxed_in": "r²SCAN", "starting_structure": "a calculated one from the Open Quantum Materials Database"}, "values": {"is_altermagnet": false, "largest_spin_moment_within_a_sphere_μB": 1.53}, "ground_state": {"method": "r²SCAN", "program": "dft", "energy_above_hull_meV_per_atom": 1, "magnetic_order": "antiferromagnetic"}, "notes_on_the_results": {"notes": ["In the calculated order, spins are opposed in all of the Co–Co pairs at 3.56 Å and in all at 3.74 Å. The real crystal's pattern can be another.", "It isn't an altermagnet, since a translation takes one spin's atoms to the other's, which makes the two spins' bands the same at every k-point. None of the orders that were searched is one.", "The remaining notes are on the crystal's structure and ground state.", "Without a U, r²SCAN may turn an insulating nitride with moments into a metal: in our tests HSE06 opened a gap of over 0.3 eV in 12 of 40 such metals."]}}